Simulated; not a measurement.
{"formula": "C4H14Al2N2O10P2", "space_group": "P2_1/c", "property": "lattice thermal conductivity", "of": {"temperature_K": 600}, "method": {"name": "the phonons' Boltzmann equation with three-phonon, four-phonon and isotope scattering, and wave-like tunnelling between branches, on forces from r²SCAN+rVV10", "program": "The DFT code, phono3py 4.13 and FourPhonon 1.3, with our own scripts for the force constants", "known_error": "In our tests near 300 K, some in PBEsol, crystals that were too anharmonic for this method or had imaginary modes came out at 0.3 to 4 times the measured value."}, "notes": ["An element's sites are numbered in the order in which the structure lists them.", "Wavevectors q are in the reciprocal axes of the conventional cell.", "The remaining notes are on the crystal's structure and ground state.", "The gap in r²SCAN+rVV10 is typically 20 to 30% too narrow, by our tests."], "caution": "Some of these results are doubtful; see the notes after them.", "values": {"conductivity_W_per_m_K": null}, "structure": {"cell": {"a": 8.64, "b": 6.878, "c": 9.423, "beta": 92.39}, "sites": [["N", "4e", 0.0132, 0.0484, 0.1474], ["H", "4e", 0.0044, 0.2487, 0.8999], ["H", "4e", 0.0555, 0.675, 0.3509], ["H", "4e", 0.0594, 0.0105, 0.2497], ["H", "4e", 0.1745, 0.1418, 0.8319], ["H", "4e", 0.2004, 0.2234, 0.0913], ["H", "4e", 0.2248, 0.5304, 0.562], ["H", "4e", 0.4431, 0.0936, 0.9042], ["Al", "4e", 0.463, 0.6416, 0.2224], ["C", "4e", 0.0799, 0.1213, 0.9034], ["C", "4e", 0.1431, 0.0905, 0.0536], ["P", "4e", 0.2929, 0.5989, 0.938], ["O", "4e", 0.1246, 0.606, 0.885], ["O", "4e", 0.3003, 0.5991, 0.1023], ["O", "4e", 0.3707, 0.0868, 0.3842], ["O", "4e", 0.3806, 0.7188, 0.3881], ["O", "4e", 0.4906, 0.0977, 0.8135]], "relaxed_in": "r²SCAN+rVV10", "starting_structure": "a measured one from the Crystallography Open Database"}, "ground_state": {"method": "r²SCAN+rVV10", "program": "dft", "energy_above_hull_meV_per_atom": 71, "magnetic_order": "none"}, "notes_on_the_results": {"notes": ["The conductivity isn't settled, since the calculation gives its phonons a mean width of 23.1% of their frequencies, counting none as over 100%, which is too wide for the method, whose limit is 8%. That width may be the method's error, since the crystal has stiff bonds, with phonons up to 3800 cm⁻¹, and where such bonds swing, as in a molecular ion, this method can overstate four-phonon scattering. Without four-phonon scattering, whose calculated rates are unsure once they are so high, the mean width would be 3.4%. The fitted force constants give no imaginary phonon.", "Much of the heat would pass by tunnelling between modes, which this method overestimates in a crystal of weakly bound layers, chains or molecules. The solution itself came to 2.06 W/(m K), as a mean over directions. That and the figures below may be far off, and count as no values. In our tests, crystals that were too anharmonic mostly came out at 0.4 to 0.9 times their measured conductivities, but CuI at 4 times. The force constants were fitted to the forces in 70 randomly displaced supercells, with Born charges found by perturbation theory with r²SCAN.", "By direction, the solution came to 1.92 W/(m K) along a, 2.18 along b and 2.08 along c, and its principal values are 1.86, 2.14 and 2.18. The lowest lies 27° from the normal to b and c. The lowest isn't settled, since much of it is tunnelling between modes, which this method overestimates across weakly bound layers or chains.", "The heat capacity is 3.24 MJ/(m³ K). In displacements as large as classical thermal motion's, the cubic forces are 18% of the harmonic ones. The strongest bonds set that figure, which says little of a loosely held atom. Over all the modes, most of which carry little heat, the phonons' widths are on average 23.1% of their frequencies, and would be 3.4% without four-phonon scattering. Four-phonon collisions make 48% of the scattering of those that carry the heat.", "Half of the heat is carried by phonons below 60 cm⁻¹, and nine tenths below 287, in a spectrum that reaches 3800 and whose widest gap runs from 1622 to 2667. Half is carried by free paths of over 2.7 nm, in modes that hold 0.57% of the heat capacity. Half is carried by phonons that are faster than 2.6 km/s, and half by those that live longer than 0.98 ps. These medians follow whichever modes still carry the heat, so more scattering can raise them.", "By frequency, in steps of 50 cm⁻¹ from zero, the shares of the heat are 31, 40, 7, 6, 5, 2, 3 and 1%, with 5% above 400. By branch, counted from the lowest at each wavevector, the first 6 carry 23, 26, 10, 2, 6 and 1%, and the other 198 together 33%.", "These are the 8 modes with the largest shares of the heat on this mesh of 45 wavevectors, each with its number of equivalent wavevectors, its frequency, speed and lifetime, and their joint share: branch 2 at q = (1/3, 1/5, 0), ×4, 56 cm⁻¹, 3.5 km/s, 1.7 ps, 6.9%; branch 3 at q = (1/3, 0, 0), ×2, 60 cm⁻¹, 4.7 km/s, 1.4 ps, 6.7%; branch 2 at q = (0, 1/5, 0), ×2, 38 cm⁻¹, 3.9 km/s, 3.3 ps, 6.7%; branch 1 at q = (1/3, 0, 0), ×2, 40 cm⁻¹, 2.8 km/s, 3.6 ps, 5.9%; branch 5 at q = (0, 0, 1/3), ×2, 76 cm⁻¹, 5.3 km/s, 0.89 ps, 4.9%; branch 1 at q = (0, 0, 1/3), ×2, 34 cm⁻¹, 2.6 km/s, 3.6 ps, 4.8%; branch 2 at q = (1/3, 0, 0), ×2, 45 cm⁻¹, 3.0 km/s, 1.9 ps, 3.7%; branch 2 at q = (0, 0, 1/3), ×2, 41 cm⁻¹, 2.9 km/s, 1.8 ps, 2.9%. The modes nearest Γ also stand for the longer waves that the mesh misses, so their shares, and those of the lowest frequencies, depend on the mesh. The four-phonon rates are sampled at random, so the lifetime and share of a mode that is scattered mostly that way can be far off.", "It would be 26% higher without four-phonon scattering, the same with one isotope of each element, and the same by relaxation times. Tunnelling between modes gives 83% of it, or 1.7 W/(m K), which is left out of the shares of the heat above. Our own correction for the longest sound waves, which phono3py's mesh samples poorly, gives 4% of the conductivity. In grains of 100 nm, whose walls scatter every phonon, it is 2.04 W/(m K), or 99% as much. That includes 1.7 W/(m K) of tunnelling, which was calculated again with the walls' scattering added to the modes' widths. Of the heat in those grains, tunnelling aside, half is carried below 60 cm⁻¹ and nine tenths below 295, and the lowest three branches carry 57%. Tunnelling isn't calculated again for the mean values without four-phonon scattering and with one isotope of each element, but is held at 1.7 W/(m K).", "By the fitted force constants, the lowest optical mode at Γ is 75 cm⁻¹, moving the atoms mostly along a, with 48% of its kinetic energy on C (24% on C1 and 24% on C2), 27% on N, 12% on H and 10% on O; and the lowest mode of the waves that double the cell, at q = (0, 0, 1/2), is 46 cm⁻¹, with 44% of its kinetic energy on O (12% on O5), 17% on C, 14% on P and 11% on Al. A mode can be low because its atoms are heavy, so these shares needn't show which atom is held most loosely.", "At 600 K its phonons are strongly damped. Heat then also shifts their frequencies, which is left out, and can change the value by a third or more. The widths and the four-phonon share may be too high, and the conductivity too low, since the crystal has stiff bonds, with phonons up to 3800 cm⁻¹, and where such bonds swing, as in a molecular ion, this method can overstate four-phonon scattering. Hydrogen's zero-point motion is large, and its effect on the force constants is left out. In our test, r²SCAN gave LiH 1.5 times its measured conductivity, and NaH 3 times a pressed pellet's.", "A separate calculation of its harmonic spectrum, by frozen waves, found no imaginary mode at its own wavevectors."]}, "run_times": {"this_property": ["Drawing of randomly displaced supercells: 18 s on 4 vCPUs (Intel Xeon).", "r²SCAN+rVV10 single point, 74 runs: from 9 s (204 atoms, 2 k-points) to 69 s (340 atoms, 4 k-points) on 16 vCPUs, summing to 30 min.", "r²SCAN DFPT permittivity and Born charges with their ground state (68 atoms, 16 k-points, further k-points of its own for the field's response): 25 s on 16 vCPUs (Intel Xeon).", "phono3py and FourPhonon, phonon Boltzmann transport with three-phonon scattering and randomly sampled four-phonon processes, after a fit of force constants to given forces (68 atoms, 45 three-phonon q-points): 22 min on 32 vCPUs (AMD EPYC).", "Together these used 20 vCPU-hours."]}}